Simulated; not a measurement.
{"material": "β-Al₀.₅In₀.₂₅Ga₁.₂₅O₃/β-Ga₂O₃ on β-Ga₂O₃(−201)", "family": "junctions of β-Ga₂O₃'s alloys", "design": {"substrate": "beta-Ga2O3", "face": "-201", "first": "beta-Al0.5In0.25Ga1.25O3", "second": "beta-Ga2O3"}, "junction": "β-Al₀.₅In₀.₂₅Ga₁.₂₅O₃/β-Ga₂O₃ on β-Ga₂O₃(−201)", "structure": "β-gallia", "substrate": "β-Ga₂O₃", "face": "(−201)", "method": {"program": "dft", "version": "0.2.0 for most permittivities and relaxations of superlattices", "settings": "PAW at 520 eV. Each layer is relaxed in r²SCAN as a strained bulk crystal. Its band edges are those of a dielectric-dependent hybrid, which is PBE0 with its share of exact exchange set once to the inverse of the layer's electronic permittivity in r²SCAN. r²SCAN adds the shifts from a finer k-mesh and from spin–orbit coupling. The potentials at the atoms of an r²SCAN superlattice line up the two layers, whose middles are held while the interfaces relax, and the barriers are the mean of its two interfaces'."}, "check_against_measurements": {"summary": "The barrier for electrons was compared with 10 measured junctions of β-(Al,Ga)₂O₃ on β-Ga₂O₃ (Bhuiyan et al., 2020, 2021 and 2023; Wakabayashi et al., 2018), each a valence offset from photoemission plus measured gaps, with up to 52% Al, which was rounded to eighths. Its mean error was 0.07 eV in a value and 0.12 eV in a change between two junctions, but nine of the ten come from one laboratory and are uncertain by 0.15 to 0.2 eV, and four are on (100), which isn't offered here since its calculated value depends by up to 0.2 eV on where the alloy's cell is cut. The barrier for holes, on which the type of alignment rests, failed its check, and the face's effect, alloys with In or more Al, other substrates and the gaps are unchecked.", "properties": {"barrier for electrons": {"bar": "met", "least_change_taken_as_resolved": "0.2 eV"}}, "failed": {"barrier for holes": "an error in a change of 0.133 eV, against a bar of 0.06 and 0.125 for predicting no change"}}, "warnings": "An alloy is one small ordered cell, the interfaces are undoped, and the atoms don't vibrate. Whether a layer could be grown, or would relax its strain, separate or take another structure, is untested.", "definitions": "The barrier for electrons is the second layer's conduction edge less the first's, and that for holes is the first's valence edge less the second's. Of the four methods, the last is the result, and the only one that the check against measurements speaks of. The substrate only sets the lattice in the plane. Strain is positive under tension, against a lattice that in an alloy is interpolated linearly between calculated ones.", "barriers_from_the_first_layer_into_the_second_eV": {"r²SCAN": {"electrons": -0.277, "holes": 0.233}, "HSE06": {"electrons": -0.233, "holes": 0.235}, "dielectric-dependent hybrid": {"electrons": -0.28, "holes": 0.148}, "that hybrid with spin–orbit coupling": {"electrons": -0.281, "holes": 0.148}}, "calculated_alignment": "staggered (type II)", "layers": [{"material": "β-Al₀.₅In₀.₂₅Ga₁.₂₅O₃", "is_an_ordered_model_of_an_alloy": true, "strains_along_the_cell_vectors_in_the_plane_percent": [-0.81, -0.49], "principal_strains_in_the_plane_percent": [-0.81, -0.49], "strain_along_the_growth_percent": 0.56, "mean_bonds_A": {"In–O": 2.13, "Al–O": 1.953, "Ga–O": 1.993, "Ga–O in tetrahedra": 1.844}, "electronic_permittivity_r2scan": 3.59, "share_of_exact_exchange": 0.278, "orbitals_of_the_edges_r2scan": {"valence": {"O 2p": 0.983, "Ga 3d": 0.01}, "conduction": {"O 2s": 0.295, "O 2p": 0.065, "In 5s": 0.135, "Al 3s": 0.076, "Ga 4s": 0.415, "Ga 4p": 0.009}}, "gap_eV": {"r²SCAN": 3.067, "HSE06": 4.171, "dielectric-dependent hybrid": 5.182, "that hybrid with spin–orbit coupling": 5.183}, "structure_before_relaxing_A": {"symbols": ["O", "O", "O", "O", "O", "O", "O", "O", "O", "O", "O", "O", "In", "Al", "Ga", "Al", "Ga", "Ga", "Ga", "Ga"], "cell": [[14.736743, 0.0, 0.0], [0.0, 3.039, 0.0], [3.447411, 0.0, 4.710045]], "positions": [[3.297545, 0.0, 1.02208], [10.665917, 1.5195, 1.02208], [13.063611, 0.0, 1.03621], [5.695239, 1.5195, 1.03621], [8.222989, 0.0, 1.248162], [15.59136, 1.5195, 1.248162], [9.961166, 0.0, 3.461883], [2.592794, 1.5195, 3.461883], [5.120543, 0.0, 3.673835], [12.488915, 1.5195, 3.673835], [14.88661, 0.0, 3.687966], [7.518238, 1.5195, 3.687966], [5.031177, 0.0, 0.02826], [12.399549, 1.5195, 0.02826], [13.152977, 0.0, 4.681785], [5.784605, 1.5195, 4.681785], [14.73769, 0.0, 1.813368], [7.369318, 1.5195, 1.813368], [3.446465, 0.0, 2.896678], [10.814836, 1.5195, 2.896678]]}, "structure_after_relaxing_A": {"symbols": ["O", "O", "O", "O", "O", "O", "O", "O", "O", "O", "O", "O", "In", "Al", "Ga", "Al", "Ga", "Ga", "Ga", "Ga"], "cell": [[14.736743, 0.0, 0.0], [0.0, 3.039, 0.0], [3.454112, 0.0, 4.717903]], "positions": [[3.11031, 0.0, 1.056234], [10.776393, 1.5195, 0.9615], [13.049876, -0.0, 0.972454], [5.741629, 1.5195, 1.210007], [8.310127, 0.0, 1.256267], [15.54212, 1.5195, 1.235841], [10.129218, -0.0, 3.386073], [2.533009, 1.5195, 3.507521], [5.002428, 0.0, 3.795764], [12.593011, 1.5195, 3.669541], [14.956164, -0.0, 3.687212], [7.335273, 1.5195, 3.676792], [5.019824, -0.0, 0.00072], [12.425003, 1.5195, -0.020959], [13.24002, -0.0, 4.690929], [5.64737, 1.5195, 4.727805], [14.694509, -0.0, 1.818486], [7.435745, 1.5195, 1.824459], [3.382413, 0.0, 2.915677], [10.984115, 1.5195, 2.80671]]}}, {"material": "β-Ga₂O₃", "is_an_ordered_model_of_an_alloy": false, "strains_along_the_cell_vectors_in_the_plane_percent": [0.0, 0.0], "principal_strains_in_the_plane_percent": [0.0, 0.0], "strain_along_the_growth_percent": -0.01, "mean_bonds_A": {"Ga–O": 1.998, "Ga–O in tetrahedra": 1.844}, "electronic_permittivity_r2scan": 3.77, "share_of_exact_exchange": 0.265, "orbitals_of_the_edges_r2scan": {"valence": {"O 2p": 0.986, "Ga 4p": 0.005, "Ga 3d": 0.007}, "conduction": {"O 2s": 0.318, "O 2p": 0.009, "Ga 4s": 0.66, "Ga 4p": 0.012}}, "gap_eV": {"r²SCAN": 3.023, "HSE06": 4.173, "dielectric-dependent hybrid": 5.05, "that hybrid with spin–orbit coupling": 5.05}, "structure_before_relaxing_A": {"symbols": ["O", "O", "O", "O", "O", "O", "O", "O", "O", "O", "O", "O", "Ga", "Ga", "Ga", "Ga", "Ga", "Ga", "Ga", "Ga"], "cell": [[14.736743, 0.0, 0.0], [0.0, 3.039, 0.0], [3.426622, 0.0, 4.690708]], "positions": [[3.293034, 0.0, 1.017884], [10.661405, 1.5195, 1.017884], [13.059038, 0.0, 1.031956], [5.690666, 1.5195, 1.031956], [8.21748, 0.0, 1.243038], [15.585851, 1.5195, 1.243038], [9.945886, 0.0, 3.44767], [2.577514, 1.5195, 3.44767], [5.104328, 0.0, 3.658752], [12.4727, 1.5195, 3.658752], [14.870332, 0.0, 3.672824], [7.50196, 1.5195, 3.672824], [5.031053, 0.0, 0.028144], [12.399424, 1.5195, 0.028144], [13.132313, 0.0, 4.662564], [5.763942, 1.5195, 4.662564], [14.729686, 0.0, 1.805923], [7.361314, 1.5195, 1.805923], [3.43368, 0.0, 2.884785], [10.802051, 1.5195, 2.884785]]}, "structure_after_relaxing_A": {"symbols": ["O", "O", "O", "O", "O", "O", "O", "O", "O", "O", "O", "O", "Ga", "Ga", "Ga", "Ga", "Ga", "Ga", "Ga", "Ga"], "cell": [[14.736743, 0.0, 0.0], [0.0, 3.039, 0.0], [3.426225, 0.0, 4.690446]], "positions": [[3.297421, 0.0, 1.017088], [10.665793, 1.5195, 1.017088], [13.067988, 0.0, 1.028597], [5.699616, 1.5195, 1.028597], [8.21696, 0.0, 1.236685], [15.585331, 1.5195, 1.236685], [9.946008, 0.0, 3.453761], [2.577637, 1.5195, 3.453761], [5.09498, 0.0, 3.661849], [12.463352, 1.5195, 3.661849], [14.865547, 0.0, 3.673358], [7.497175, 1.5195, 3.673358], [5.039426, 0.0, 0.014017], [12.407798, 1.5195, 0.014017], [13.123541, 0.0, 4.676429], [5.75517, 1.5195, 4.676429], [14.726074, 0.0, 1.811683], [7.357702, 1.5195, 1.811683], [3.436894, 0.0, 2.878763], [10.805266, 1.5195, 2.878763]]}}], "superlattice": {"thicknesses_A": {"β-Al₀.₅In₀.₂₅Ga₁.₂₅O₃": 14.2, "β-Ga₂O₃": 14.1}, "atoms_held": [1, 4, 7, 10, 13, 16, 19, 22, 25, 28, 31, 34, 37, 40, 43, 46, 49, 52, 55, 58, 61, 64, 67, 70, 73, 76, 79, 82, 85, 88, 91, 94, 97, 100, 103, 106, 109, 112, 115, 118], "structure_before_relaxing_A": {"symbols": ["O", "O", "O", "O", "O", "O", "O", "O", "O", "O", "O", "O", "O", "O", "O", "O", "O", "O", "O", "O", "O", "O", "O", "O", "O", "O", "O", "O", "O", "O", "O", "O", "O", "O", "O", "O", "In", "In", "In", "Al", "Al", "Al", "Ga", "Ga", "Ga", "Al", "Al", "Al", "Ga", "Ga", "Ga", "Ga", "Ga", "Ga", "Ga", "Ga", "Ga", "Ga", "Ga", "Ga", "O", "O", "O", "O", "O", "O", "O", "O", "O", "O", "O", "O", "O", "O", "O", "O", "O", "O", "O", "O", "O", "O", "O", "O", "O", "O", "O", "O", "O", "O", "O", "O", "O", "O", "O", "O", "Ga", "Ga", "Ga", "Ga", "Ga", "Ga", "Ga", "Ga", "Ga", "Ga", "Ga", "Ga", "Ga", "Ga", "Ga", "Ga", "Ga", "Ga", "Ga", "Ga", "Ga", "Ga", "Ga", "Ga"], "cell": [[14.736743, 0.0, 0.0], [0.0, 3.039, 0.0], [5.904268, 0.0, 28.225047]], "positions": [[3.11031, 0.0, 1.056234], [6.564422, 0.0, 5.774137], [10.018534, 0.0, 10.49204], [10.776393, 1.5195, 0.9615], [14.230505, 1.5195, 5.679403], [2.947874, 1.5195, 10.397306], [13.049876, 0.0, 0.972454], [1.767245, 0.0, 5.690357], [5.221357, 0.0, 10.40826], [5.741629, 1.5195, 1.210007], [9.195741, 1.5195, 5.92791], [12.649853, 1.5195, 10.645813], [8.310127, 0.0, 1.256267], [11.764239, 0.0, 5.97417], [15.218351, 0.0, 10.692073], [0.805377, 1.5195, 1.235841], [4.259489, 1.5195, 5.953744], [7.713601, 1.5195, 10.671647], [10.129218, 0.0, 3.386073], [13.58333, 0.0, 8.103976], [17.037442, 0.0, 12.821879], [2.533009, 1.5195, 3.507521], [5.987121, 1.5195, 8.225424], [9.441233, 1.5195, 12.943327], [5.002428, 0.0, 3.795764], [8.45654, 0.0, 8.513667], [11.910652, 0.0, 13.23157], [12.593011, 1.5195, 3.669541], [16.047123, 1.5195, 8.387444], [4.764492, 1.5195, 13.105347], [14.956164, 0.0, 3.687212], [3.673533, 0.0, 8.405115], [7.127645, 0.0, 13.123018], [7.335273, 1.5195, 3.676792], [10.789385, 1.5195, 8.394695], [14.243497, 1.5195, 13.112598], [5.019824, 0.0, 0.00072], [8.473936, 0.0, 4.718623], [11.928048, 0.0, 9.436526], [18.329271, 1.5195, 28.204088], [1.142372, 1.5195, 4.696944], [4.596484, 1.5195, 9.414847], [13.24002, 0.0, 4.690929], [16.694132, 0.0, 9.408832], [5.411501, 0.0, 14.126735], [5.64737, 1.5195, 4.727805], [9.101482, 1.5195, 9.445708], [12.555594, 1.5195, 14.163611], [14.694509, 0.0, 1.818486], [3.411878, 0.0, 6.536389], [6.86599, 0.0, 11.254292], [7.435745, 1.5195, 1.824459], [10.889857, 1.5195, 6.542362], [14.343969, 1.5195, 11.260265], [3.382413, 0.0, 2.915677], [6.836525, 0.0, 7.63358], [10.290637, 0.0, 12.351483], [10.984115, 1.5195, 2.80671], [14.438227, 1.5195, 7.524613], [3.155596, 1.5195, 12.242516], [13.659757, 0.0, 15.170797], [17.085982, 0.0, 19.861243], [5.775464, 0.0, 24.551689], [6.291386, 1.5195, 15.170797], [9.717611, 1.5195, 19.861243], [13.143836, 1.5195, 24.551689], [8.693581, 0.0, 15.182306], [12.119806, 0.0, 19.872752], [15.546031, 0.0, 24.563198], [16.061952, 1.5195, 15.182306], [4.751434, 1.5195, 19.872752], [8.177659, 1.5195, 24.563198], [3.842553, 0.0, 15.390394], [7.268778, 0.0, 20.08084], [10.695003, 0.0, 24.771286], [11.210924, 1.5195, 15.390394], [14.637149, 1.5195, 20.08084], [18.063374, 1.5195, 24.771286], [5.571601, 0.0, 17.60747], [8.997826, 0.0, 22.297916], [12.424051, 0.0, 26.988362], [12.939973, 1.5195, 17.60747], [16.366198, 1.5195, 22.297916], [19.792423, 1.5195, 26.988362], [15.457316, 0.0, 17.815558], [18.883541, 0.0, 22.506004], [7.573023, 0.0, 27.19645], [8.088945, 1.5195, 17.815558], [11.51517, 1.5195, 22.506004], [14.941395, 1.5195, 27.19645], [10.49114, 0.0, 17.827067], [13.917365, 0.0, 22.517513], [17.34359, 0.0, 27.207959], [17.859511, 1.5195, 17.827067], [6.548993, 1.5195, 22.517513], [9.975218, 1.5195, 27.207959], [15.401762, 0.0, 14.167726], [4.091244, 0.0, 18.858172], [7.517469, 0.0, 23.548618], [8.033391, 1.5195, 14.167726], [11.459616, 1.5195, 18.858172], [14.885841, 1.5195, 23.548618], [8.749134, 0.0, 18.830138], [12.175359, 0.0, 23.520584], [15.601584, 0.0, 28.21103], [16.117506, 1.5195, 18.830138], [19.543731, 1.5195, 23.520584], [8.233213, 1.5195, 28.21103], [10.351667, 0.0, 15.965392], [13.777892, 0.0, 20.655838], [17.204117, 0.0, 25.346284], [17.720038, 1.5195, 15.965392], [6.40952, 1.5195, 20.655838], [9.835745, 1.5195, 25.346284], [13.79923, 0.0, 17.032472], [17.225455, 0.0, 21.722918], [5.914937, 0.0, 26.413364], [6.430859, 1.5195, 17.032472], [9.857084, 1.5195, 21.722918], [13.283309, 1.5195, 26.413364]]}, "structure_after_relaxing_A": {"symbols": ["O", "O", "O", "O", "O", "O", "O", "O", "O", "O", "O", "O", "O", "O", "O", "O", "O", "O", "O", "O", "O", "O", "O", "O", "O", "O", "O", "O", "O", "O", "O", "O", "O", "O", "O", "O", "In", "In", "In", "Al", "Al", "Al", "Ga", "Ga", "Ga", "Al", "Al", "Al", "Ga", "Ga", "Ga", "Ga", "Ga", "Ga", "Ga", "Ga", "Ga", "Ga", "Ga", "Ga", "O", "O", "O", "O", "O", "O", "O", "O", "O", "O", "O", "O", "O", "O", "O", "O", "O", "O", "O", "O", "O", "O", "O", "O", "O", "O", "O", "O", "O", "O", "O", "O", "O", "O", "O", "O", "Ga", "Ga", "Ga", "Ga", "Ga", "Ga", "Ga", "Ga", "Ga", "Ga", "Ga", "Ga", "Ga", "Ga", "Ga", "Ga", "Ga", "Ga", "Ga", "Ga", "Ga", "Ga", "Ga", "Ga"], "cell": [[14.736743, 0.0, 0.0], [0.0, 3.039, 0.0], [5.904268, 0.0, 28.225047]], "positions": [[3.154503, 0.0, 1.09047], [6.564422, 0.0, 5.774137], [10.031625, 0.0, 10.486185], [10.782962, 1.5195, 0.971715], [14.230505, 1.5195, 5.679403], [2.931805, 1.5195, 10.435915], [13.044738, -0.0, 0.977585], [1.767245, 0.0, 5.690357], [5.228099, -0.0, 10.391852], [5.745427, 1.5195, 1.21059], [9.195741, 1.5195, 5.92791], [12.670733, 1.5195, 10.670925], [8.31995, 0.0, 1.275785], [11.764239, 0.0, 5.97417], [15.207173, -0.0, 10.670827], [0.757475, 1.5195, 1.268495], [4.259489, 1.5195, 5.953744], [7.722877, 1.5195, 10.682557], [10.139129, 0.0, 3.396982], [13.58333, 0.0, 8.103976], [16.853669, -0.0, 12.885957], [2.531922, 1.5195, 3.510312], [5.987121, 1.5195, 8.225424], [9.501774, 1.5195, 12.925622], [5.015766, 0.0, 3.806793], [8.45654, 0.0, 8.513667], [11.993638, 0.0, 13.203224], [12.607936, 1.5195, 3.66411], [16.047123, 1.5195, 8.387444], [4.644908, 1.5195, 13.111032], [14.958001, 0.0, 3.705579], [3.673533, 0.0, 8.405115], [7.038076, -0.0, 13.117627], [7.337442, 1.5195, 3.681106], [10.789385, 1.5195, 8.394695], [14.376468, 1.5195, 13.163728], [5.035764, 0.0, -0.010215], [8.473936, 0.0, 4.718623], [11.944511, 0.0, 9.450856], [18.335861, 1.5195, 28.21645], [1.142372, 1.5195, 4.696944], [4.594852, 1.5195, 9.434515], [13.240188, 0.0, 4.707747], [16.694132, 0.0, 9.408832], [5.316472, -0.0, 14.12587], [5.657317, 1.5195, 4.741847], [9.101482, 1.5195, 9.445708], [12.663342, 1.5195, 14.122882], [14.662301, 0.0, 1.858443], [3.411878, 0.0, 6.536389], [6.860315, -0.0, 11.243345], [7.435274, 1.5195, 1.82967], [10.889857, 1.5195, 6.542362], [14.373731, 1.5195, 11.300948], [3.397503, 0.0, 2.947668], [6.836525, 0.0, 7.63358], [10.352691, 0.0, 12.339401], [10.989817, 1.5195, 2.818036], [14.438227, 1.5195, 7.524613], [2.998074, 1.5195, 12.309607], [13.608791, -0.0, 15.139598], [17.085982, 0.0, 19.861243], [5.759242, -0.0, 24.559073], [6.283106, 1.5195, 15.162978], [9.717611, 1.5195, 19.861243], [13.15844, 1.5195, 24.515598], [8.699154, -0.0, 15.175179], [12.119806, 0.0, 19.872752], [15.535002, 0.0, 24.58148], [16.047698, 1.5195, 15.176324], [4.751434, 1.5195, 19.872752], [8.154454, 1.5195, 24.540605], [3.828996, -0.0, 15.375027], [7.268778, 0.0, 20.08084], [10.705101, 0.0, 24.786561], [11.255777, 1.5195, 15.365864], [14.637149, 1.5195, 20.08084], [18.050337, 1.5195, 24.758356], [5.56385, -0.0, 17.601059], [8.997826, 0.0, 22.297916], [12.609249, 0.0, 26.928256], [12.942761, 1.5195, 17.608171], [16.366198, 1.5195, 22.297916], [19.728982, 1.5195, 27.007004], [15.444291, -0.0, 17.803416], [18.883541, 0.0, 22.506004], [7.484067, -0.0, 27.233574], [8.076963, 1.5195, 17.818996], [11.51517, 1.5195, 22.506004], [15.061809, 1.5195, 27.194746], [10.491336, -0.0, 17.809935], [13.917365, 0.0, 22.517513], [17.430232, 0.0, 27.2137], [17.853154, 1.5195, 17.821769], [6.548993, 1.5195, 22.517513], [9.832101, 1.5195, 27.149166], [15.3732, -0.0, 14.171289], [4.091244, 0.0, 18.858172], [7.499986, -0.0, 23.533297], [8.025644, 1.5195, 14.153658], [11.459616, 1.5195, 18.858172], [14.890195, 1.5195, 23.527106], [8.750329, -0.0, 18.814313], [12.175359, 0.0, 23.520584], [15.694721, 0.0, 28.216291], [16.107549, 1.5195, 18.814865], [19.543731, 1.5195, 23.520584], [8.11963, 1.5195, 28.256375], [10.378097, -0.0, 15.929865], [13.777892, 0.0, 20.655838], [17.205277, 0.0, 25.357764], [17.711078, 1.5195, 15.957381], [6.40952, 1.5195, 20.655838], [9.806755, 1.5195, 25.297666], [13.783319, -0.0, 17.002486], [17.225455, 0.0, 21.722918], [5.849711, -0.0, 26.425646], [6.424768, 1.5195, 17.022811], [9.857084, 1.5195, 21.722918], [13.444132, 1.5195, 26.345725]]}}, "run_times": ["r²SCAN relaxation of a strained layer in the DFT code (20 atoms): 26 s on 16 vCPUs (AMD EPYC).", "r²SCAN bands and permittivity of a strained layer in the DFT code (20 atoms): 62 s on 16 vCPUs (AMD EPYC).", "r²SCAN, HSE06, dielectric-dependent hybrid and spin–orbit levels of a strained layer in the DFT code (20 atoms): 37 s on 16 vCPUs (AMD EPYC).", "r²SCAN relaxation of a strained layer in the DFT code (20 atoms): 19 s on 16 vCPUs (AMD EPYC).", "r²SCAN bands and permittivity of a strained layer in the DFT code (20 atoms): 196 s on 16 vCPUs (AMD EPYC).", "r²SCAN, HSE06, dielectric-dependent hybrid and spin–orbit levels of a strained layer in the DFT code (20 atoms): 56 s on 16 vCPUs (Intel Xeon).", "r²SCAN relaxation of the superlattice (120 atoms): 107 s on 16 vCPUs (Intel Xeon)."]}